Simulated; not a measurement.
{"formula": "La2Au3InGa4", "space_group": "P-4m2", "property": "electric field gradients and quadrupole couplings", "method": {"name": "r²SCAN", "program": "dft", "known_error": "In our tests on 74 crystals, 83 quadrupole couplings of various elements lay typically 10% from the measured ones, and within 25% four times in five, though small ones can be far off."}, "notes": ["Spin–orbit coupling is left out, which can move the gradients at and beside Au and In. In our tests it moved some heavy elements' by next to nothing, and Bi's in Bi₂Se₃ by over half."], "caution": "Some of these results are doubtful; see the notes after them.", "structure": {"cell": {"a": 4.42, "c": 10.909}, "sites": [["La", "2g", 0, 0.5, 0.2587], ["Au", "1a", 0, 0, 0], ["Au", "2g", 0, 0.5, 0.625], ["In", "1b", 0.5, 0.5, 0], ["Ga", "1c", 0.5, 0.5, 0.5], ["Ga", "1d", 0, 0, 0.5], ["Ga", "2g", 0, 0.5, 0.8548]], "relaxed_in": "r²SCAN", "starting_structure": "a calculated one from the Alexandria database"}, "values": {"sites": null}, "ground_state": {"method": "r²SCAN", "program": "dft", "energy_above_hull_meV_per_atom": 3, "magnetic_order": "none"}, "notes_on_the_results": {"notes": ["The gradients are for atoms at rest. Vzz is the tensor's principal value of largest size, in 10²¹ V/m², and η its asymmetry. C_Q is the size of eQVzz/h, for ¹⁹⁷Au, which has spin 3/2 and Q = +547 mb (Stone, IAEA, INDC(NDS)-0833, 2021). A site's number counts its element's sites in the structure's order. None is given as a value, since a gradient at Au didn't settle.", "At Au1, Vzz = −13.9 along c and η = 0, so ¹⁹⁷Au has C_Q = 184 MHz and its NQR line at 91.9 MHz.", "The gradient at Au2 didn't settle, since its Vzz of about +0.16 changes by 0.12 on a coarser mesh of k-points.", "By Löwdin's projections, Au1's d orbitals hold 9.59 electrons, and dxy + dx²−y² − (dxz + dyz)/2 − dz² is +0.02, with z along the axis of Vzz. These counts move charge from anions to cations, so they compare only between sites with like neighbours, and to about 0.03 electron. A positive imbalance makes Vzz more positive, but uneven p orbitals, which aren't counted, often outweigh it.", "Vzz at other sites: La +6.88, In −11.4, Ga1 −4.44, Ga2 −3.93, Ga3 −0.70.", "At another element's site that isn't called unsure, a coarser mesh of k-points may change the gradient by up to a quarter, or by 0.04 × 10²¹ V/m² where it is small."]}, "run_times": {"this_property": ["r²SCAN single point with electric field gradients (10 atoms, 1,960 k-points, 800 eV cutoff): 1.7 min on 16 vCPUs (AMD EPYC).", "r²SCAN single point with electric field gradients (10 atoms, 800 k-points, 800 eV cutoff): 4.2 min on 4 vCPUs (AMD EPYC).", "r²SCAN single point (10 atoms, 384 k-points): 43 s on 4 vCPUs (AMD EPYC).", "Together these used 47 vCPU-minutes."]}}